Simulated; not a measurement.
{"material": "amorphous SiO₂/largely crystalline HfO₂ with an oxide layer of Sr, at 3.6×10¹⁴ cations/cm²", "family": "thinner and thicker dipole layers between amorphous silica and largely crystalline hafnia", "design": {"dopant": "Sr", "codopant": null, "share": 50, "cations": 4}, "added_cations_1e14_per_cm2": {"Sr": 3.63}, "method": "Learned potentials made this structure. NEP89 quenched the two films, and PET-MAD relaxed them, and then, with every mass set to 25 u, melted the middle of the stack at 5000 K, held it at 3200 K for 4.5 ps, cooled it to 1400 K in 9 ps and then to 100 K, and relaxed it. r²SCAN at 500 eV (PAW, Γ point, dipole correction) then relaxed it for up to 12 steps, towards 0.12 eV/Å. Atoms tagged 0 stayed where the potentials put them, and those tagged 2 moved as one body. The undoped stacks' and crystalline oxides' values were calculated beforehand in the DFT code, with the same PAW files. A threshold shift is the vacuum step of a blank, which is the same stack with a layer of HfO₂, less this stack's. The blank's layer has as many cations as this one. What HSE06 adds to the blank is taken from a blank with eight. No cell was tested for whether bonds still join the silica to the hafnia.", "check_against_measurements": "At this dose the method failed its check. With La, Al and Y, mean shifts from the blank were 0.165 V off, where predicting no shift gives 0.166, though the three came out in the measured order. From the stack with no layer, which wasn't the check's zero, they were 0.05 V off. The measured values were interpolated or scaled from other doses, and the other elements and quantities are unchecked at this one. Measured with Sr alone, in other stacks: the most negative of five caps of unknown dose (Kirsch et al., Applied Physics Letters, 2008), whose shifts were 0.25 to 0.6 V in size (Sivasubramani et al., VLSI Symposium 2007).", "limits": "There is no silicon channel, gate metal or fixed charge, and the layer was put at the interface by hand. The potentials have no explicit long-range electrostatics. PET-MAD's energies favour large dipoles more than r²SCAN's do, so it probably exaggerates differences between layers. The slab's free faces can set its gap. The melt's height is fixed by an assumed volume for each oxide, which the added thickness mostly repeats.", "note": "This is one small glass. Its step scatters from glass to glass by 0.6 to 1.2 V, depending on the layer, so only the mean of many is a prediction. A state's shares are as the DFT code divides it among the atoms, and another division would give other shares.", "zero_of_the_shifts": "The blank only adds HfO₂ to HfO₂, which should shift nothing, yet its vacuum step lies 0.21 ± 0.05 V from that of the stack with no layer, for an unknown cause. So the zero of these shifts is unsure by about that much, and those from the blank were mostly more negative than the measured ones.", "threshold_shift_of_all_cells_V": {"mean": -0.639, "standard_error": 0.076, "cells": 128, "mean_from_the_stack_with_no_layer": -0.425}, "r2SCAN": {"vacuum_step_hafnia_less_silica_eV": 0.287, "slab_gap_eV": 3.758, "highest_filled_state_shares": {"O": 0.94, "Si": 0.0, "Hf": 0.03, "Sr": 0.03}, "lowest_empty_state_shares": {"O": 0.69, "Si": 0.23, "Hf": 0.03, "Sr": 0.05}, "threshold_shift_V": -2.079, "largest_force_left_eV_per_angstrom": 0.099, "dopants": {"Sr": {"effective_coordination_number": 4.38, "oxygen_bond_angstrom": 2.443, "share_of_its_oxygens_on_Si": 0.56, "share_of_its_oxygens_on_Hf": 0.62}}, "Si_O_Si_bridges": 42, "oxygens_on_one_Si": 12, "O_O_bonds": 0}, "structure_from_the_learned_potentials": {"cell_angstrom": [10.5, 10.5, 28.0], "elements": "O Si O O O O O O O O O O O Si Si Si O O Si Si O O O O Si Si O Si Si O Si O Si O O O O Si O Si Si O O O Si O O O O O Si O O O O O O O Si O Si O Si O O Si Si Si Si O O O O Hf O O O Hf O O O Hf O O Hf O O Hf Hf O O Hf O O O O Hf O O O O Hf Hf O Hf O Hf Hf O Hf O O O Hf O O Hf O O Hf O O O Hf Hf O Hf O O O O Hf Hf O O Hf O O O O O Hf O O O O Sr O Sr O Sr Sr", "tags": "10011000111011110011001000001110011011000111110101101001111000011100110012112122211122112221111112212122222121121222112122112111221221122111222111111111", "positions_angstrom": [[8.274, 7.739, 13.492], [8.002, 7.991, 6.23], [7.133, 3.147, 7.601], [7.98, 6.463, 9.554], [1.087, 6.578, 10.507], [8.863, 3.274, 5.693], [6.727, 7.056, 5.843], [1.797, 2.548, 8.68], [8.38, 5.041, 14.941], [7.744, 10.411, 12.709], [3.115, 7.945, 9.982], [3.029, 1.208, 6.766], [0.936, 0.524, 13.002], [7.355, 9.136, 13.648], [10.484, 7.294, 11.413], [5.271, 6.343, 15.691], [7.755, 9.486, 5.568], [6.931, 1.698, 5.344], [6.668, 4.602, 11.854], [4.606, 9.759, 12.559], [6.109, 5.636, 7.976], [7.339, 0.576, 7.704], [10.347, 3.94, 10.159], [2.779, 5.827, 8.582], [5.842, 5.8, 6.389], [6.678, 1.872, 8.471], [9.803, 2.257, 8.149], [6.895, 0.259, 6.146], [4.412, 8.798, 9.638], [3.086, 9.535, 13.209], [1.382, 9.478, 13.383], [10.271, 7.116, 8.361], [10.006, 3.238, 6.83], [5.076, 0.788, 12.917], [5.616, 3.438, 12.212], [5.298, 10.439, 6.148], [6.038, 5.189, 10.476], [9.758, 4.256, 11.665], [10.113, 4.796, 7.276], [2.876, 5.554, 6.982], [8.895, 7.682, 9.019], [6.798, 1.944, 10.084], [8.147, 3.853, 11.743], [6.753, 5.741, 12.962], [7.735, 6.305, 14.148], [2.498, 2.481, 11.968], [8.03, 8.326, 7.815], [3.348, 5.384, 11.07], [1.516, 6.285, 6.397], [0.033, 3.154, 12.63], [1.036, 1.881, 12.09], [4.183, 9.732, 8.313], [5.749, 8.811, 13.237], [0.881, 2.665, 6.181], [4.234, 6.1, 6.258], [9.468, 8.208, 10.47], [6.734, 6.965, 15.272], [4.649, 9.732, 10.936], [2.621, 6.399, 10.102], [3.01, 3.944, 6.788], [10.464, 6.344, 6.937], [6.355, 4.455, 5.574], [4.367, 0.51, 7.351], [9.839, 5.858, 12.063], [0.387, 1.457, 10.612], [6.398, 6.319, 9.386], [2.219, 2.569, 7.1], [7.271, 3.165, 5.988], [0.291, 2.542, 9.427], [5.652, 7.749, 9.486], [9.401, 7.14, 5.931], [5.075, 1.674, 8.254], [5.575, 4.879, 16.403], [9.096, 10.246, 22.228], [0.384, 7.556, 18.973], [8.752, 2.427, 16.831], [5.596, 8.782, 20.835], [9.149, 6.366, 18.504], [2.096, 1.005, 20.648], [2.097, 3.53, 20.836], [7.347, 1.039, 22.604], [7.179, 8.728, 16.968], [2.144, 7.493, 17.064], [0.728, 8.336, 12.412], [7.345, 7.664, 21.124], [3.845, 6.29, 22.596], [0.879, 9.148, 14.874], [3.81, 3.498, 17.062], [2.097, 10.247, 22.229], [3.848, 9.098, 22.656], [9.094, 1.0, 20.645], [5.629, 0.924, 18.501], [7.275, 2.108, 19.1], [5.3, 7.3, 17.083], [7.571, 5.035, 18.079], [7.239, 7.494, 18.923], [7.218, 3.391, 16.018], [3.847, 1.04, 22.599], [2.097, 8.78, 20.837], [5.349, 9.885, 16.963], [5.597, 6.256, 20.643], [2.074, 6.004, 18.44], [3.846, 2.415, 21.129], [9.096, 3.525, 20.84], [5.596, 4.999, 22.225], [7.343, 3.85, 22.655], [3.845, 7.666, 21.126], [6.829, 1.689, 12.493], [7.345, 9.098, 22.651], [3.774, 8.752, 17.663], [3.898, 2.191, 18.902], [0.348, 3.847, 22.655], [4.052, 4.913, 18.644], [5.597, 10.248, 22.228], [9.098, 8.777, 20.837], [0.344, 6.288, 22.605], [9.049, 1.231, 18.481], [3.762, 7.388, 19.101], [9.1, 6.249, 20.644], [2.067, 0.905, 18.476], [2.091, 6.254, 20.646], [3.847, 3.849, 22.654], [0.149, 5.125, 18.215], [0.564, 8.752, 16.854], [0.346, 7.66, 21.13], [7.483, 9.556, 15.201], [5.802, 5.876, 18.588], [2.343, 9.983, 16.95], [0.347, 9.096, 22.656], [7.346, 6.291, 22.596], [5.71, 2.242, 16.914], [2.096, 4.998, 22.228], [7.345, 2.412, 21.13], [9.13, 7.819, 16.961], [2.33, 4.824, 16.826], [0.347, 2.412, 21.129], [5.596, 3.532, 20.834], [3.834, 10.212, 18.993], [4.097, 6.447, 14.694], [0.36, 2.156, 18.994], [5.599, 1.006, 20.647], [9.096, 4.997, 22.228], [0.344, 1.037, 22.6], [0.051, 10.368, 17.922], [7.161, 2.437, 14.28], [7.593, 10.272, 18.131], [4.068, 3.172, 10.267], [3.86, 3.151, 15.106], [3.38, 4.597, 13.391], [2.287, 2.083, 16.914], [0.387, 3.54, 16.453], [3.898, 0.872, 15.19]]}, "structure_after_r2SCAN": {"cell_angstrom": [10.5, 10.5, 28.0], "elements": "O Si O O O O O O O O O O O Si Si Si O O Si Si O O O O Si Si O Si Si O Si O Si O O O O Si O Si Si O O O Si O O O O O Si O O O O O O O Si O Si O Si O O Si Si Si Si O O O O Hf O O O Hf O O O Hf O O Hf O O Hf Hf O O Hf O O O O Hf O O O O Hf Hf O Hf O Hf Hf O Hf O O O Hf O O Hf O O Hf O O O Hf Hf O Hf O O O O Hf Hf O O Hf O O O O O Hf O O O O Sr O Sr O Sr Sr", "tags": "10011000111011110011001000001110011011000111110101101001111000011100110012112122211122112221111112212122222121121222112122112111221221122111222111111111", "positions_angstrom": [[8.352, 7.947, 13.173], [8.002, 7.991, 6.23], [7.133, 3.147, 7.601], [7.982, 6.459, 9.547], [1.053, 6.705, 10.383], [8.863, 3.274, 5.693], [6.727, 7.056, 5.843], [1.797, 2.548, 8.68], [8.528, 5.382, 14.765], [7.786, 10.535, 12.317], [3.21, 7.92, 10.006], [3.029, 1.208, 6.766], [0.805, 0.593, 12.971], [7.424, 9.345, 13.353], [10.487, 7.395, 11.344], [5.318, 6.86, 15.348], [7.755, 9.486, 5.568], [6.931, 1.698, 5.344], [6.617, 4.738, 11.788], [4.618, 9.908, 12.484], [6.109, 5.636, 7.976], [7.339, 0.576, 7.704], [10.398, 4.02, 10.096], [2.779, 5.827, 8.582], [5.842, 5.8, 6.389], [6.678, 1.872, 8.471], [9.803, 2.257, 8.149], [6.895, 0.259, 6.146], [4.45, 8.838, 9.635], [3.066, 9.72, 13.088], [1.372, 9.575, 13.284], [10.271, 7.116, 8.361], [10.006, 3.238, 6.83], [5.087, 0.942, 12.789], [5.644, 3.51, 12.06], [5.298, 10.439, 6.148], [5.89, 5.388, 10.485], [9.722, 4.371, 11.561], [10.113, 4.796, 7.276], [2.876, 5.554, 6.982], [8.895, 7.682, 9.019], [6.876, 1.952, 10.058], [8.116, 4.072, 11.508], [6.778, 5.858, 12.908], [7.818, 6.583, 13.949], [2.393, 2.488, 12.16], [8.03, 8.326, 7.815], [3.154, 5.412, 11.158], [1.516, 6.285, 6.397], [-0.097, 3.242, 12.56], [0.903, 1.959, 12.098], [4.183, 9.732, 8.313], [5.817, 8.966, 13.033], [0.881, 2.665, 6.181], [4.234, 6.1, 6.258], [9.446, 8.29, 10.428], [6.848, 7.34, 15.016], [4.62, 9.859, 10.858], [2.591, 6.429, 10.089], [3.01, 3.944, 6.788], [10.464, 6.344, 6.937], [6.355, 4.455, 5.574], [4.367, 0.51, 7.351], [9.91, 5.947, 12.019], [0.35, 1.523, 10.597], [6.39, 6.396, 9.355], [2.219, 2.569, 7.1], [7.271, 3.165, 5.988], [0.289, 2.591, 9.405], [5.735, 7.868, 9.41], [9.401, 7.14, 5.931], [5.075, 1.674, 8.254], [5.56, 5.401, 16.072], [9.029, 10.917, 21.839], [0.342, 8.222, 18.594], [8.673, 2.923, 16.472], [5.529, 9.454, 20.446], [9.054, 6.928, 18.166], [2.029, 1.676, 20.259], [2.03, 4.202, 20.448], [7.279, 1.71, 22.215], [7.132, 9.293, 16.67], [2.153, 8.067, 16.739], [0.822, 8.396, 12.293], [7.278, 8.335, 20.736], [3.777, 6.961, 22.207], [0.806, 9.215, 14.709], [3.757, 4.085, 16.661], [2.029, 10.919, 21.841], [3.78, 9.769, 22.267], [9.027, 1.671, 20.256], [5.564, 1.52, 18.109], [7.194, 2.728, 18.705], [5.263, 7.875, 16.675], [7.494, 5.66, 17.89], [7.156, 8.139, 18.546], [7.152, 3.759, 15.598], [3.779, 1.711, 22.211], [2.029, 9.452, 20.448], [5.353, 10.449, 16.611], [5.53, 6.928, 20.254], [2.077, 6.597, 18.064], [3.779, 3.086, 20.74], [9.029, 4.197, 20.451], [5.529, 5.67, 21.836], [7.276, 4.521, 22.266], [3.777, 8.337, 20.738], [6.856, 1.807, 12.255], [7.278, 9.769, 22.262], [3.735, 9.389, 17.25], [3.818, 2.83, 18.492], [0.28, 4.518, 22.266], [3.944, 5.529, 18.228], [5.53, 10.92, 21.839], [9.03, 9.448, 20.448], [0.276, 6.959, 22.216], [8.977, 1.806, 18.152], [3.78, 8.024, 18.709], [9.032, 6.92, 20.255], [1.995, 1.534, 18.078], [2.023, 6.925, 20.257], [3.78, 4.52, 22.265], [0.142, 5.779, 17.921], [0.48, 9.257, 16.726], [0.278, 8.332, 20.741], [7.574, 9.918, 14.841], [5.708, 6.509, 18.249], [2.233, 10.581, 16.57], [0.28, 9.768, 22.267], [7.278, 6.962, 22.207], [5.601, 2.78, 16.502], [2.029, 5.669, 21.839], [7.278, 3.084, 20.741], [9.071, 8.358, 16.661], [2.259, 5.431, 16.34], [0.279, 3.083, 20.74], [5.529, 4.203, 20.445], [3.764, 10.849, 18.583], [4.18, 7.069, 14.321], [0.294, 2.817, 18.58], [5.532, 1.677, 20.259], [9.029, 5.668, 21.839], [0.277, 1.708, 22.211], [0.005, 10.972, 17.654], [7.289, 2.706, 13.961], [7.548, 10.864, 17.789], [3.898, 3.252, 10.473], [3.823, 3.845, 14.68], [2.702, 5.498, 13.6], [2.196, 2.7, 16.48], [0.221, 4.147, 16.246], [3.325, 1.618, 14.498]]}, "run_times": ["melt and quench of 2 cells with the learned potential PET-MAD, 64 runs (152 atoms): 2,214 to 6,472 s each on 4 vCPUs (AMD EPYC, Intel Xeon).", "r²SCAN relaxation, 128 runs (152 atoms): 79 to 532 s each on 16 vCPUs (AMD EPYC, Intel Xeon).", "HSE06 single point, 4 runs (152 atoms): 392 to 471 s each on 16 vCPUs (AMD EPYC)."]}